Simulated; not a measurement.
{"material": "amorphous Hf₅₈Cu₄₂", "nominal_atomic_percent": {"Cu": 42.0, "Hf": 58.0}, "how_its_cells_were_made": "The learned potential PET-MAD-S 1.6 cooled 6 melts of about 100 atoms (starting temperature 2100 to 2500 K) at 17 to 20 K/ps, with its pressure corrected to DFT's, to 45% of their starting temperature, and then to 300 K in a few ps. VASP, in r²SCAN at one k-point, without spin, then relaxed each glass's atoms and volume at 0 K. So fast a quench leaves more disorder than a real glass has, and the composition may really crystallise or unmix.", "cell": "Number 4 of 6. One cell's values scatter about the glass's.", "atoms_in_the_cell": {"Cu": 42, "Hf": 58}, "structure": {"method": "A learned potential's quench, relaxed in r²SCAN by VASP.", "cubic_cell_side_angstrom": 12.088, "positions_angstrom": {"Cu": [[5.8, 8.53, 1.28], [1.73, 4.44, 0.58], [6.7, 0.39, 2.36], [8.81, 0.58, 11.63], [10.29, 9.1, 6.18], [10.37, 6.13, 6.44], [8.46, 6.03, 10.68], [6.16, 5.58, 4.41], [2.21, 3.15, 5.86], [6.91, 1.98, 0.42], [3.99, 9.32, 8.64], [4.49, 0.95, 3.89], [11.01, 10.99, 2.41], [4.64, 8.87, 11.22], [9.26, 0.89, 7.02], [3.06, 4.83, 7.6], [0.68, 9.04, 2.77], [5.88, 1.01, 7.31], [9.97, 9.16, 3.79], [7.59, 3.61, 4.4], [0.92, 5.98, 7.0], [9.1, 5.94, 0.96], [3.34, 11.56, 9.44], [7.67, 2.68, 6.93], [8.27, 3.81, 2.01], [2.43, 0.6, 5.18], [4.51, 1.04, 1.33], [11.3, 5.72, 12.06], [5.09, 5.87, 6.67], [6.11, 6.88, 11.27], [4.14, 5.31, 2.65], [4.1, 3.55, 0.7], [8.42, 10.53, 1.78], [2.65, 9.1, 4.27], [10.15, 3.54, 7.21], [8.05, 7.99, 2.58], [10.07, 10.46, 0.09], [0.98, 7.49, 0.33], [11.73, 10.74, 10.12], [6.78, 6.11, 8.9], [8.26, 3.97, 9.09], [6.61, 8.75, 9.7]], "Hf": [[8.8, 10.62, 9.84], [0.43, 10.56, 4.97], [3.03, 8.66, 1.59], [7.03, 0.93, 4.95], [9.14, 1.23, 2.24], [0.75, 3.61, 8.15], [1.19, 6.02, 2.52], [1.2, 0.9, 9.79], [9.78, 11.65, 4.76], [6.57, 5.98, 1.73], [2.77, 8.0, 6.75], [8.16, 8.39, 11.94], [6.56, 11.33, 11.91], [7.74, 10.68, 6.92], [4.22, 6.63, 9.25], [4.92, 10.66, 2.56], [7.2, 10.17, 4.05], [10.9, 11.02, 7.7], [8.27, 7.79, 5.34], [5.42, 3.6, 8.37], [5.8, 3.03, 2.62], [12.04, 7.51, 4.86], [11.24, 1.02, 0.14], [3.33, 1.53, 7.66], [10.69, 7.92, 1.7], [3.0, 5.63, 4.96], [11.23, 3.67, 1.95], [1.29, 6.1, 10.04], [1.85, 10.82, 7.56], [1.96, 8.94, 10.27], [2.27, 11.6, 2.67], [10.43, 1.74, 9.23], [1.96, 1.75, 0.65], [7.79, 5.2, 6.6], [10.9, 8.11, 10.72], [5.11, 7.99, 4.08], [2.59, 3.08, 3.27], [4.57, 10.81, 5.76], [6.23, 4.25, 11.12], [3.72, 6.1, 0.07], [0.02, 1.24, 3.29], [9.19, 3.36, 11.67], [8.85, 7.9, 8.39], [9.88, 2.57, 4.81], [0.04, 4.45, 4.85], [0.6, 10.37, 0.47], [0.04, 3.44, 10.93], [5.93, 8.27, 7.1], [3.03, 3.69, 10.21], [12.01, 8.09, 8.02], [9.46, 5.58, 3.69], [10.53, 5.44, 9.11], [3.36, 11.14, 11.92], [5.76, 11.12, 9.01], [5.0, 3.21, 5.51], [0.18, 1.2, 6.42], [7.51, 1.4, 9.47], [4.78, 1.51, 10.65]]}}, "density": {"method": "The volume that VASP's r²SCAN gave after the learned potential's quench.", "known_error": "Against 31 measured amorphous metals it was 3% high on average, and its root-mean-square error in a change was 9%.", "g_per_cm3": 12.2}, "resistivity": {"method": "Calculated by the Kubo–Greenwood formula, in r²SCAN without spin, by our plane-wave PAW DFT code, at 500 eV on a shifted 3×3×3 mesh. The formula's delta function is broadened to a half-width of 0.1 eV at 1/e of its height. The conductivity is averaged over the axes. The structure is VASP's relaxed one, with no thermal motion, so the temperature enters only by the Fermi function. Spin–orbit coupling, localisation beyond the cell, and a real sample's impurities, voids and surfaces are left out.", "known_error": "It narrowly missed our bar on 93 measured amorphous metals with under 40% of Mn, Fe and Co. It was about 10% low on average, and the root-mean-square error of the logarithm was 26% (32% among films), against 53% for one constant. By a split made afterwards, the 71 that are based on transition metals give 21% against 28%, with 83% of clearly different pairs in the right order, where our bar is 85%. All ten that measure over 300 µΩ cm came out at 0.4 to 0.7 of that. Only one of the 93 held nitrogen, and none was a boride or phosphide of an early transition metal.", "at_300_k_microohm_cm": 182.0, "at_other_broadenings_microohm_cm": {"0.05 eV": 185.0, "0.2 eV": 179.0, "0.4 eV": 168.0}, "notes_on_the_results": {"cautions": ["Among the checked alloys that were calculated at 100 to 200 µΩ cm, one constant did as well as this method (22%), so a small difference from another such alloy may not be real."]}}, "density_of_states": {"method": "Our sums over the same levels, in r²SCAN without spin, by our plane-wave PAW DFT code, each broadened by exp(−x²/s²) with s = 0.15 eV, and counting both spins.", "known_error": "It wasn't checked against measurements. A measured Sommerfeld coefficient is larger than the bare one, by the electrons' coupling to vibrations and spins.", "at_the_fermi_level_per_ev_and_atom": 0.78}, "run_times": ["r²SCAN ground state and Kubo–Greenwood sums in our DFT code (100 atoms): 641 s on 16 vCPUs (AMD EPYC)."]}